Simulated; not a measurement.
{"material": "amorphous SiO₂/largely crystalline HfO₂ with an oxide layer of 50% Mg and 50% W", "family": "dipole layers between amorphous silica and largely crystalline hafnia", "design": {"dopant": "Mg", "codopant": "W", "share": 50}, "added_cations_1e14_per_cm2": {"Mg": 3.63, "W": 3.63}, "method": "Learned potentials made this structure. NEP89 quenched the two films, and PET-MAD relaxed them, and then, with every mass set to 25 u, melted the middle of the stack at 5000 K, held it at 3200 K for 4.5 ps, cooled it to 1400 K in 9 ps and then to 100 K, and relaxed it. r²SCAN at 500 eV (PAW, Γ point, dipole correction) then relaxed it for up to 12 steps, towards 0.12 eV/Å. Atoms tagged 0 stayed where the potentials put them, and those tagged 2 moved as one body. The undoped stacks' and crystalline oxides' values were calculated beforehand in the DFT code, with the same PAW files. A threshold shift is the vacuum step of a blank, which is the same stack with a layer of HfO₂, less this stack's.", "check_against_measurements": "This method missed its check: for six elements, differences between mean shifts were 0.32 V off, where 0.25 was allowed and predicting no change gives 0.44. That supports a large change's direction, and not its size. The other quantities are unchecked. No measured shift was compared for W.", "limits": "There is no silicon channel, gate metal or fixed charge, and the layer was put at the interface by hand. The potentials have no explicit long-range electrostatics. PET-MAD's energies favour large dipoles more than r²SCAN's do, so it probably exaggerates differences between layers. The slab's free faces can set its gap. The melt's height is fixed by an assumed volume for each oxide, which the added thickness mostly repeats.", "note": "This is one small glass. Its step scatters from glass to glass by 0.6 to 1.2 V, depending on the layer, so only the mean of many is a prediction. A state's shares are as the DFT code divides it among the atoms, and another division would give other shares.", "zero_of_the_shifts": "The blank only adds HfO₂ to HfO₂, which should shift nothing, yet its vacuum step lies 0.26 ± 0.05 V from that of the stack with no layer, for an unknown cause. So the zero of these shifts is unsure by about that much, and those from the blank were mostly more negative than the measured ones. This layer's mean shift is negative from the blank and positive from the stack with no layer, so the calculation doesn't show which way it moves a threshold.", "threshold_shift_of_all_cells_V": {"mean": -0.218, "standard_error": 0.084, "cells": 128, "mean_from_the_stack_with_no_layer": 0.047}, "r2SCAN": {"vacuum_step_hafnia_less_silica_eV": -1.291, "slab_gap_eV": 2.721, "highest_filled_state_shares": {"O": 0.94, "Si": 0.0, "Hf": 0.06, "W": 0.0, "Mg": 0.0}, "lowest_empty_state_shares": {"O": 0.4, "Si": 0.0, "Hf": 0.08, "W": 0.53, "Mg": 0.0}, "threshold_shift_V": 0.323, "largest_force_left_eV_per_angstrom": 0.069, "dopants": {"Mg": {"effective_coordination_number": 4.74, "oxygen_bond_angstrom": 2.035, "share_of_its_oxygens_on_Si": 0.57, "share_of_its_oxygens_on_Hf": 0.21}, "W": {"effective_coordination_number": 4.27, "oxygen_bond_angstrom": 1.805, "share_of_its_oxygens_on_Si": 0.11, "share_of_its_oxygens_on_Hf": 0.61}}, "Si_O_Si_bridges": 42, "oxygens_on_one_Si": 12, "O_O_bonds": 0}, "structure_from_the_learned_potentials": {"cell_angstrom": [10.5, 10.5, 30.0], "elements": "O O O Si O O Si O O Si Si Si O O Si Si O Si O Si O Si Si Si O O Si O Si O O O Si Si O O Si O O Si O O Si O O O O O O O O O O Si O Si Si O O Si O O O O O O O O Si O O O O Hf Hf O O O O O O O O Hf Hf O O Hf O O O Hf O O O O Hf Hf O O O O Hf O Hf O O O Hf O Hf Hf O O O O O Hf Hf Hf O O O Hf Hf O O Hf O Hf O O O Hf O Hf O O O O Hf O Hf O O O O W O O O O O O O O O Mg Mg W Mg W O O O W Mg O", "tags": "011011110011110001000010000011011101011110111101000011001110011110001010212112212221211212111111112222111222212212111221122122111222221121122211111111111111111111111111", "positions_angstrom": [[9.99, 1.163, 5.65], [3.782, 2.412, 10.798], [3.67, 8.749, 17.21], [6.334, 0.602, 7.44], [10.386, 8.492, 9.612], [5.318, 6.159, 12.675], [8.019, 9.004, 12.21], [2.45, 9.037, 9.522], [8.33, 4.993, 8.142], [7.31, 4.896, 9.406], [10.243, 1.785, 9.554], [4.024, 8.836, 9.864], [6.269, 1.38, 11.048], [0.152, 2.921, 10.63], [10.016, 8.405, 8.03], [2.273, 7.023, 7.26], [2.165, 5.665, 6.362], [5.785, 6.955, 11.376], [5.89, 4.426, 8.726], [10.462, 2.546, 6.439], [2.137, 4.033, 8.431], [7.879, 7.685, 6.216], [1.176, 4.982, 13.302], [8.198, 4.75, 6.525], [9.816, 9.944, 7.529], [5.176, 10.099, 6.888], [4.969, 8.501, 7.11], [7.59, 0.715, 6.421], [2.422, 5.577, 15.821], [4.605, 3.507, 13.0], [8.616, 7.689, 7.654], [2.123, 3.846, 12.627], [10.057, 4.396, 10.964], [7.485, 0.696, 10.198], [2.608, 6.528, 8.785], [3.32, 4.916, 10.706], [9.007, 10.452, 6.204], [0.544, 10.115, 14.243], [0.65, 5.367, 10.193], [3.523, 3.692, 11.791], [0.619, 0.484, 9.945], [3.49, 7.952, 6.665], [2.662, 8.555, 15.994], [6.604, 6.142, 10.241], [8.626, 1.721, 9.723], [10.219, 4.74, 12.567], [8.546, 9.016, 5.453], [9.295, 8.08, 12.414], [6.987, 0.029, 8.804], [0.841, 7.789, 7.309], [8.214, 6.169, 5.682], [1.482, 3.083, 6.078], [4.337, 7.779, 11.078], [4.647, 1.078, 11.188], [6.249, 7.796, 6.372], [5.566, 3.624, 7.327], [2.164, 5.187, 9.582], [2.832, 8.79, 14.399], [8.287, 10.138, 11.108], [2.477, 4.132, 6.846], [10.492, 2.224, 8.022], [7.641, 9.785, 13.621], [4.476, 10.357, 10.148], [1.329, 9.286, 11.855], [1.616, 6.558, 13.075], [5.664, 2.043, 7.64], [4.088, 3.887, 6.699], [4.992, 8.235, 8.698], [1.051, 9.447, 10.264], [6.736, 4.058, 6.278], [8.467, 4.459, 10.532], [9.41, 3.754, 6.095], [3.575, 0.339, 22.534], [5.318, 0.112, 20.428], [2.162, 5.596, 23.018], [1.637, 9.068, 20.959], [7.117, 9.663, 16.51], [8.783, 2.097, 24.498], [8.785, 9.093, 24.499], [4.266, 8.68, 20.015], [1.047, 0.346, 22.733], [6.298, 3.847, 22.734], [0.725, 9.097, 24.545], [2.664, 9.276, 18.97], [10.079, 0.345, 24.125], [0.835, 3.778, 19.116], [9.55, 5.724, 20.412], [2.163, 9.095, 23.019], [2.704, 5.027, 17.292], [8.784, 5.597, 24.5], [4.602, 2.829, 15.96], [8.138, 0.541, 17.861], [7.569, 2.678, 20.87], [3.539, 0.568, 19.353], [6.545, 4.692, 15.742], [1.259, 4.799, 14.94], [5.58, 7.279, 20.602], [5.439, 3.741, 20.571], [8.826, 7.34, 22.541], [3.533, 9.093, 24.492], [8.827, 0.341, 22.542], [0.724, 2.096, 24.546], [10.42, 0.05, 20.694], [1.204, 7.598, 18.784], [9.451, 3.2, 20.364], [6.299, 0.348, 22.733], [3.574, 3.843, 22.535], [1.046, 3.846, 22.73], [4.826, 7.346, 24.12], [1.744, 5.834, 20.928], [7.415, 9.097, 23.026], [2.161, 2.097, 23.018], [1.416, 9.558, 16.566], [5.972, 2.096, 24.547], [3.385, 3.283, 19.696], [9.165, 6.588, 17.9], [4.391, 5.619, 20.184], [4.826, 0.345, 24.119], [10.079, 3.845, 24.124], [1.921, 1.994, 19.119], [9.287, 1.362, 19.398], [1.048, 7.345, 22.732], [6.3, 7.347, 22.735], [2.53, 5.008, 19.288], [4.826, 3.845, 24.119], [5.973, 5.595, 24.547], [6.559, 0.394, 18.969], [0.382, 8.187, 13.524], [5.246, 0.461, 14.93], [7.413, 2.097, 23.025], [3.532, 2.094, 24.489], [3.533, 5.597, 24.49], [0.726, 5.594, 24.545], [10.079, 7.345, 24.124], [7.3, 2.068, 16.714], [10.352, 7.995, 17.083], [3.576, 7.341, 22.534], [6.582, 9.037, 21.033], [8.265, 4.15, 18.743], [8.824, 3.844, 22.542], [7.414, 5.596, 23.027], [5.973, 9.098, 24.546], [0.375, 7.382, 20.655], [9.372, 9.518, 17.666], [5.453, 8.13, 14.657], [9.951, 7.748, 15.193], [9.53, 8.827, 20.434], [0.986, 0.813, 15.722], [2.155, 1.522, 14.487], [3.72, 5.8, 14.903], [9.881, 1.398, 16.038], [6.721, 8.202, 11.779], [0.71, 2.023, 20.934], [1.072, 0.1, 19.078], [6.972, 5.526, 20.902], [4.049, 0.632, 12.613], [1.858, 1.659, 17.109], [3.792, 7.233, 13.487], [5.305, 4.941, 14.159], [6.345, 9.608, 14.934], [4.125, 1.933, 14.2], [8.163, 5.86, 19.206], [5.108, 1.948, 21.116], [5.714, 3.778, 18.5], [1.838, 7.126, 16.126], [6.058, 3.351, 16.79], [2.303, 10.441, 13.165], [6.715, 6.964, 18.921]]}, "structure_after_r2SCAN": {"cell_angstrom": [10.5, 10.5, 30.0], "elements": "O O O Si O O Si O O Si Si Si O O Si Si O Si O Si O Si Si Si O O Si O Si O O O Si Si O O Si O O Si O O Si O O O O O O O O O O Si O Si Si O O Si O O O O O O O O Si O O O O Hf Hf O O O O O O O O Hf Hf O O Hf O O O Hf O O O O Hf Hf O O O O Hf O Hf O O O Hf O Hf Hf O O O O O Hf Hf Hf O O O Hf Hf O O Hf O Hf O O O Hf O Hf O O O O Hf O Hf O O O O W O O O O O O O O O Mg Mg W Mg W O O O W Mg O", "tags": "011011110011110001000010000011011101011110111101000011001110011110001010212112212221211212111111112222111222212212111221122122111222221121122211111111111111111111111111", "positions_angstrom": [[9.99, 1.163, 5.65], [3.772, 2.376, 10.698], [3.749, 8.537, 16.984], [6.334, 0.602, 7.44], [10.366, 8.47, 9.608], [5.392, 6.084, 12.543], [7.973, 9.005, 12.16], [2.437, 9.05, 9.464], [8.33, 4.993, 8.142], [7.31, 4.896, 9.406], [10.226, 1.772, 9.541], [3.999, 8.821, 9.843], [6.253, 1.383, 11.025], [0.136, 2.907, 10.609], [10.016, 8.405, 8.03], [2.273, 7.023, 7.26], [2.165, 5.665, 6.362], [5.792, 6.967, 11.287], [5.89, 4.426, 8.726], [10.462, 2.546, 6.439], [2.137, 4.033, 8.431], [7.879, 7.685, 6.216], [1.183, 4.845, 13.244], [8.198, 4.75, 6.525], [9.816, 9.944, 7.529], [5.176, 10.099, 6.888], [4.969, 8.501, 7.11], [7.59, 0.715, 6.421], [2.521, 5.392, 15.694], [4.588, 3.427, 12.924], [8.616, 7.689, 7.654], [2.086, 3.697, 12.534], [10.036, 4.373, 10.945], [7.481, 0.708, 10.189], [2.608, 6.528, 8.785], [3.296, 4.898, 10.701], [9.007, 10.452, 6.204], [0.471, 9.926, 14.162], [0.625, 5.357, 10.179], [3.504, 3.622, 11.725], [0.597, 0.468, 9.936], [3.49, 7.952, 6.665], [2.689, 8.364, 15.815], [6.651, 6.205, 10.154], [8.608, 1.738, 9.694], [10.2, 4.667, 12.554], [8.546, 9.016, 5.453], [9.212, 8.025, 12.349], [6.987, 0.029, 8.804], [0.841, 7.789, 7.309], [8.214, 6.169, 5.682], [1.482, 3.083, 6.078], [4.288, 7.736, 11.047], [4.636, 1.059, 11.134], [6.249, 7.796, 6.372], [5.566, 3.624, 7.327], [2.146, 5.185, 9.577], [2.806, 8.626, 14.221], [8.3, 10.177, 11.115], [2.477, 4.132, 6.846], [10.492, 2.224, 8.022], [7.57, 9.736, 13.585], [4.482, 10.327, 10.112], [1.319, 9.189, 11.788], [1.634, 6.408, 12.973], [5.664, 2.043, 7.64], [4.088, 3.887, 6.699], [4.992, 8.235, 8.698], [1.038, 9.43, 10.219], [6.736, 4.058, 6.278], [8.442, 4.446, 10.541], [9.41, 3.754, 6.095], [3.725, -0.107, 22.336], [5.463, -0.306, 20.27], [2.313, 5.149, 22.821], [1.788, 8.622, 20.779], [7.068, 9.395, 16.423], [8.934, 1.651, 24.3], [8.936, 8.647, 24.301], [4.419, 8.223, 19.798], [1.198, -0.1, 22.535], [6.449, 3.401, 22.536], [0.876, 8.65, 24.347], [2.808, 8.866, 18.814], [10.229, -0.101, 23.928], [1.036, 3.364, 18.949], [9.679, 5.306, 20.211], [2.314, 8.649, 22.821], [2.861, 4.822, 17.143], [8.934, 5.151, 24.303], [4.595, 2.669, 15.877], [8.225, 0.257, 17.656], [7.713, 2.291, 20.653], [3.68, 0.143, 19.234], [6.653, 4.427, 15.553], [1.32, 4.62, 14.864], [5.735, 6.842, 20.401], [5.605, 3.298, 20.396], [8.977, 6.894, 22.343], [3.684, 8.647, 24.294], [8.977, -0.105, 22.344], [0.875, 1.65, 24.348], [10.529, -0.372, 20.491], [1.307, 7.251, 18.592], [9.601, 2.795, 20.172], [6.45, -0.098, 22.535], [3.724, 3.397, 22.337], [1.196, 3.399, 22.533], [4.977, 6.899, 23.922], [1.886, 5.403, 20.727], [7.565, 8.651, 22.828], [2.312, 1.651, 22.82], [1.429, 9.307, 16.399], [6.123, 1.65, 24.349], [3.592, 2.85, 19.475], [9.287, 6.228, 17.727], [4.546, 5.179, 20.072], [4.977, -0.101, 23.921], [10.229, 3.399, 23.927], [2.083, 1.574, 18.985], [9.431, 0.962, 19.224], [1.199, 6.899, 22.534], [6.45, 6.901, 22.537], [2.718, 4.583, 19.118], [4.977, 3.399, 23.922], [6.124, 5.149, 24.35], [6.706, 0.094, 18.848], [0.348, 8.025, 13.397], [5.103, 0.273, 14.887], [7.564, 1.651, 22.827], [3.682, 1.648, 24.291], [3.684, 5.151, 24.292], [0.877, 5.148, 24.347], [10.229, 6.899, 23.926], [7.272, 1.724, 16.465], [10.427, 7.69, 16.93], [3.726, 6.895, 22.336], [6.732, 8.6, 20.838], [8.481, 3.714, 18.494], [8.974, 3.398, 22.344], [7.564, 5.15, 22.829], [6.124, 8.652, 24.348], [0.529, 6.958, 20.46], [9.419, 9.211, 17.471], [5.419, 7.974, 14.493], [9.996, 7.444, 15.046], [9.673, 8.394, 20.251], [0.963, 0.582, 15.627], [2.081, 1.362, 14.394], [3.778, 5.642, 14.734], [9.882, 1.191, 16.045], [6.65, 8.28, 11.655], [0.851, 1.599, 20.772], [1.219, -0.314, 18.916], [7.154, 5.099, 20.706], [4.007, 0.601, 12.539], [1.944, 1.315, 16.988], [3.756, 7.07, 13.291], [5.417, 4.856, 14.019], [6.254, 9.458, 14.863], [4.05, 1.837, 14.144], [8.3, 5.415, 18.991], [5.278, 1.52, 20.988], [5.911, 3.506, 18.334], [1.908, 6.92, 15.978], [6.133, 3.093, 16.602], [2.302, 10.306, 13.086], [6.822, 6.479, 18.701]]}, "run_times": ["melt and quench of 2 cells with the learned potential PET-MAD, 64 runs (168 atoms): 2,163 to 6,279 s each on 4 vCPUs (AMD EPYC, Intel Xeon).", "r²SCAN relaxation, 128 runs (168 atoms): 108 to 1,215 s each on 16 vCPUs (AMD EPYC, Intel Xeon).", "HSE06 single point, 4 runs (168 atoms): 489 to 774 s each on 16 vCPUs (AMD EPYC)."]}